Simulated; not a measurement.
{"title": "A matched pair for the selective deposition of HfO₂: Hf(NMe₂)₄, with SiMe₃(NMe₂) as the inhibitor, on W(110) and on ZrO₂", "precursor": "Hf(NMe₂)₄ [tetrakis(dimethylamido)hafnium]", "inhibitor": "SiMe₃(NMe₂) [(dimethylamino)trimethylsilane]", "co-reactant": "H₂O [water]", "series": ["Selective deposition: Hf(NMe₂)₄ [tetrakis(dimethylamido)hafnium], after each inhibitor, on two surfaces. The first is bare W(110), and the second is hydroxylated monoclinic ZrO₂(-111), with 4.5 bridging OH per nm²", "Selective deposition: Hf(NMe₂)₄ [tetrakis(dimethylamido)hafnium], after SiMe₃(NMe₂) [(dimethylamino)trimethylsilane], on two surfaces. The first is bare W(110), and the second is each member in turn"], "method": "Plane-wave PAW DFT, on periodic slabs. Learned potentials quenched any glass and proposed the poses and paths, and r²SCAN+rVV10 refined the lowest, so it gives the structures, bond lengths and charges. The other functionals' energies are single points on those structures, with hybrids only where the slab has a gap. A lower pose or path may exist, and only a few sorts of first reaction were searched. On a layer those were up to three sorts at what is left of the surface, and one attack on the inhibitor.", "known_errors": "Such calculations failed our test of whether they predict a measured selectivity. A kinetic rule, which we fixed beforehand, turned their energies into a call of growth on one surface, on the other, or with no selectivity. It was right for 22 of 50 published cases (44%), where always saying “no selectivity” is right for 25. Of the 25 selective cases it got 6 and had 3 backwards, and it called 9 of the other 25 selective. Where all the functionals agreed it was right for 19 of 38. On 24 further cases it got 11, as does that same guess. This tests the slabs, the energies and that rule together, and says nothing of any one energy's accuracy. The simpler comparisons of rates that are given here weren't tested themselves, and neither they nor the methods' agreement should be read as a forecast of whether or where a film grows. Each surface is one small, ideal patch, which is taken to stay as it is. A rate is that of the most reactive site that was found, however scarce, so a face with few such sites can seem as reactive as one with many. Steps, grain boundaries, dirt, later reactions, the precursor's decomposition in the gas and the growth of nuclei are left out, so a ratio of first steps' rates isn't a film's selectivity. This method's transition states missed our check against measurements: r²SCAN+rVV10 put 18 of 19, mostly of small molecules on silicon and metals, lower against the gas than experiments do, and was off by 0.38 eV on average (76% of their mean size, or 3.7 decades in a rate at 250 °C), and rev-vdW-DF2 by 0.30 eV (59%). A second check judged r²SCAN+rVV10's mean errors by pass marks that we fixed beforehand. Its measurements are mostly of small molecules, and its desorptions mostly of weakly bound ones, near 200 K. The 55 free-energy barriers to desorption from metals were 22% off, mostly too high, which passes, but is no better than guessing one value for all (rev-vdW-DF2 was 30% off, mostly too low, and misses). Without Au and Ag r²SCAN+rVV10's error is 32%, which would miss. The 31 on bare oxides and graphite were 18% off, which passes (rev-vdW-DF2 was 29% off, and misses). The 20 prefactors of desorption were 1.5 decades off, mostly too high, which only just passes, but is no better than guessing one value for all. The 16 free-energy barriers to a first reaction on metals were 26% off, mostly too low, which misses (rev-vdW-DF2 was 26% off, mostly too low, and misses). The 14 free-energy barriers to a layer's decomposition on metals were 51% off, mostly too high, which misses, and is no better than guessing one value for all (rev-vdW-DF2 was 50% off, and misses). The worst was four times too high, in a perfect layer that left its fragments no free site, and 3 more layers gave no value. The 10 chances that a precursor reacts at a collision were 4.2 decades off, too high in 8, which misses, and is no better than guessing one value for all (rev-vdW-DF2 was 4.0 decades off, too high in 8, and misses). About half of those references are our estimates from the dose that saturates a face, whereas the calculation is for its best site. The 12 chances that H₂ or CH₄ reacts at a collision with a metal were 1.6 decades off, too high in 12, which passes (rev-vdW-DF2 was 1.0 decades off, too high in 10, and passes). The 43 full layers' densities were 27% off, which misses. On metals the outcome was right for 42 of 43 molecules that react on heating, and 18 of 27 that leave whole, which misses. Another 5 of its slowest cases hadn't ended. No rate was checked for a precursor of Mo, Ru or Hf, on a native oxide, or for any precursor on a layer.", "definitions": "Energies are electronic ones, in eV, with no zero-point term. A binding energy, a top and a reaction energy count from the surface and the molecule apart, and are negative where they lie lower. A reaction's top is its highest saddle, or what stands in for one, and its products may lie higher still. Its barrier is that top above the whole molecule's bound state, as it's given. No barrier was searched between that state and the gas or a path's start, so the desorption barrier is taken as the binding's size. A reaction's values are those of the site where its path was followed, and its product may lie lower at another. A table of the fastest reaction's rates takes each method's own fastest at each temperature. But on a layer each reaction's way in from the gas was followed too, and gives the top where it's the harder step. A layer's loss counts from the intact layer, with any co-reactant apart. It's that of one of the better-held molecules, so a weaker one may go sooner, and the last ones later. A method that has no value for it is given r²SCAN+rVV10's in the fates. Those and the uptakes are a freshly dosed layer's, before any co-reactant. A star marks what is bound to the surface, and ·H a molecule or ligand that has taken up a hydrogen.", "rates": {"about": "Rates are by transition-state theory, from each named method's energies on r²SCAN+rVV10's structures, with a value for each temperature. The spread is the range of the methods' logarithms. rev-vdW-DF2 and optB88-vdW are close kin, so their agreement shows little. Gases are ideal, with their translation, rigid rotation, symmetry number and spin. Calculated vibrations are r²SCAN+rVV10's harmonic ones, of the whole molecule and of the surface's light atoms that it engages. A small imaginary one counts as real, and any under 50 cm⁻¹ is raised to that. Estimated vibrations come from a rule of ours, which turns a gas's rigid motions into soft vibrations and is fitted to calculated ones, so their prefactors are only typical ones. On 919 calculated states, most of them outside that fit, it misses the free energy's thermal part by 12% on average (about 13-fold in a rate at 280 °C), and by far more with bulky ligands, so it's shifted to match a like calculated state where there is one. For a bulky precursor that is bonded or reacting on an insulator's layer, that shift instead comes from fits of ours to how tightly its structure is held, made on about 4,000 calculated states. With each face left out in turn, they miss those states' thermal part by 5% on average (about threefold in a rate at 250 °C). They're less sure in the most crowded states, and at a top that is no saddle. On a conductor's layer the same fits are used, and are less sure, since they were made on insulators. They're corrected there by half of their mean miss on the clean face, for that precursor or else for others. Every site is taken to cover 0.2 nm², to match the calculated one, to ignore its neighbours and to trap each molecule that strikes it while it's empty. Desorption follows from that by detailed balance. “At once” marks a constant over kT/h, about 10¹³ s⁻¹, where this theory fails and no spread is given. A reaction's rate is how fast an unreacted site is converted for good, if that were its only reaction. A product can fall back until its by-product leaves, or until a further step uses it up, which is assumed to take a second. Only the time that a site spends unreacted is counted, so a rate can exceed that step's. A layer's group that leaves as a molecule counts as lost only once it's in the gas. An H atom that splits off an arriving molecule on a metal is assumed not to return. The rate includes the wait for a molecule, so it can't exceed the collisions, and methods that all reach that limit may still differ on the barrier. Tunnelling, other conformers and a weakly bound molecule's free gliding are left out, so the spread isn't the whole error. These are single steps on an ideal face, and not rates of growth.", "celsius": [150, 250, 350], "pressures_Pa": {"precursor": 10, "inhibitor": 100, "co-reactant": 100}}, "surfaces": {"W(110)": {"is": "bare W(110)", "work_function_eV": {"r²SCAN+rVV10": 4.99}}, "ZrO₂": {"is": "hydroxylated monoclinic ZrO₂(-111), with 4.5 bridging OH per nm²", "note": "Every OH bridges two Zr, whereas half of those on the like face of HfO₂ are terminal, so the two differ in their sites as well as their cation.", "slab's_band_edges_from_the_vacuum_eV": {"r²SCAN+rVV10": {"highest_filled": -6.52, "lowest_empty": -2.09}, "HSE06-D3(BJ)": {"highest_filled": -7.22, "lowest_empty": -1.67}}}}, "precursor_on_the_clean_surfaces": {"W(110)": {"cell": "1.13 nm², 64 atoms before the gas, 3×3 k-points and 510 eV", "whole_molecule": {"held_by": "3 bonds between its Hf and the face's W and 3 bonds between its N and the face's W", "shortest_distances_Å": {"its Hf to the face's W": 2.97, "its N to the face's W": 2.3}, "its_most_stretched_bond": "Hf–N, by 7%", "bader_charge_of_the_bound_molecule_e": -0.37, "binding_energy_eV": {"r²SCAN+rVV10": -4.02, "rev-vdW-DF2": -3.41, "optB88-vdW": -3.36, "spread": "0.66 eV (16%)"}, "vibrations": "calculated", "desorption": {"log10_prefactor_per_second_at_250_C": 23.8, "log10_rate_constant_per_second": {"r²SCAN+rVV10": [-23.7, -14.6, -8.5], "rev-vdW-DF2": [-16.6, -8.8, -3.6], "optB88-vdW": [-15.9, -8.3, -3.2], "spread": [7.8, 6.3, 5.3]}}}, "fastest_reaction_by_r²SCAN+rVV10_at_250_C": {"equation": "Hf(NMe₂)₄ → C₈H₂₃HfN₄* + H*, by C–H scission", "sort": "scission of one of its C–H bonds", "lengths_at_its_top_Å": {"C–H, parting": 1.48}, "bader_charge_of_the_gas's_atoms_at_its_end_e": -1.24, "vibrations": "calculated", "log10_prefactor_per_second_at_250_C": 13.2}, "other_reactions": [{"equation": "Hf(NMe₂)₄ → Hf(NMe₂)₃* + NMe₂*", "doubts": ["Some of these results are doubtful; see the notes after them."], "notes_on_the_results": {"doubts": ["At 250 °C its product mostly falls back.", "One of its bonds parts where no saddle was located, so its saddle is that of another stage."]}}]}, "ZrO₂": {"cell": "1.33 nm², 126 atoms before the gas, 1×1 k-points and 540 eV", "doubts": ["Some of these results are doubtful; see the notes after them."], "whole_molecule": {"held_by": "2 bonds between its Hf and the face's O, 2 bonds between its N and the face's Zr and 1 hydrogen bond between its N and the face's H", "shortest_distances_Å": {"its Hf to the face's O": 2.16, "its N to the face's Zr": 2.42, "its N to the face's H": 1.93}, "its_most_stretched_bond": "Hf–N, by 14%", "bader_charge_of_the_bound_molecule_e": 0.07, "binding_energy_eV": {"r²SCAN+rVV10": -2.99, "rev-vdW-DF2": -2.35, "optB88-vdW": -2.74, "HSE06-D3(BJ)": -3.18, "ωB97M-V": -3.26, "spread": "0.91 eV (30%)"}, "vibrations": "calculated", "desorption": {"log10_prefactor_per_second_at_250_C": 25.3, "log10_rate_constant_per_second": {"r²SCAN+rVV10": [-8.6, -2.1, 2.3], "rev-vdW-DF2": [-1.0, 4.0, 7.4], "optB88-vdW": [-5.6, 0.3, 4.3], "HSE06-D3(BJ)": [-10.9, -3.9, 0.7], "ωB97M-V": [-11.8, -4.7, 0.1], "spread": [10.8, 8.7, 7.3]}}}, "fastest_reaction_by_r²SCAN+rVV10_at_250_C": {"equation": "O–H* + Hf(NMe₂)₄ → O–Hf(NMe₂)₃* + HNMe₂", "doubts": ["Its top is the highest structure on the lowest way through all that DFT's search calculated, and may be no true saddle.", "Some of these results are doubtful; see the notes after them."], "sort": "exchange of its NMe₂ with the face's O–H", "lengths_at_its_top_Å": {"O–H, parting": 1.19, "H–N, forming": 1.36, "Hf–O, forming": 2.13}, "reaction_energy_with_the_by_product_in_the_gas_eV": {"r²SCAN+rVV10": -3.19, "rev-vdW-DF2": -2.72, "optB88-vdW": -2.97, "HSE06-D3(BJ)": -3.5, "ωB97M-V": -3.37, "spread": "0.78 eV (24%)"}, "desorption_barrier_of_the_by_product_eV": {"r²SCAN+rVV10": 0.72, "rev-vdW-DF2": 0.64, "optB88-vdW": 0.77, "HSE06-D3(BJ)": 0.72, "ωB97M-V": 0.7, "spread": "0.13 eV (18%)"}, "vibrations": "calculated", "log10_prefactor_per_second_at_250_C": 12.8, "notes_on_the_results": {"doubts": ["An approximate top stands in for its transition state, so its rate is rough."]}}, "other_reactions": [{"equation": "Hf(NMe₂)₄ → Hf(NMe₂)₃* + NMe₂*", "notes_on_the_results": {"doubts": ["At 250 °C its product mostly falls back."]}}], "notes_on_the_results": {"doubts": ["The face has rearranged under the bound molecule, in that 1 of its Zr–O bonds parted. The binding includes that, and no barrier to it was searched for."]}}}, "inhibitor_on_the_clean_surfaces": {"W(110)": {"cell": "1.13 nm², 64 atoms before the gas, 3×3 k-points and 510 eV", "whole_molecule": {"held_by": "1 bond between its N and the face's W", "shortest_distances_Å": {"its N to the face's W": 2.41}, "its_most_stretched_bond": "Si–N, by 6%", "bader_charge_of_the_bound_molecule_e": -0.08, "binding_energy_eV": {"r²SCAN+rVV10": -1.38, "rev-vdW-DF2": -1.11, "optB88-vdW": -1.14, "spread": "0.27 eV (20%)"}, "vibrations": "calculated", "desorption": {"log10_prefactor_per_second_at_250_C": 19.1, "log10_rate_constant_per_second": {"r²SCAN+rVV10": [3.1, 6.2, 8.3], "rev-vdW-DF2": [6.4, 8.8, 10.5], "optB88-vdW": [6.1, 8.6, 10.2], "spread": [3.3, 2.6, 2.2]}}}, "fastest_reaction_by_r²SCAN+rVV10_at_250_C": {"equation": "SiMe₃(NMe₂) → C₅H₁₄NSi* + H*, by C–H scission", "doubts": ["Some of these results are doubtful; see the notes after them."], "sort": "scission of one of its C–H bonds", "lengths_at_its_top_Å": {"C–H, parting": 1.39}, "bader_charge_of_the_gas's_atoms_at_its_end_e": -1.13, "vibrations": "calculated", "log10_prefactor_per_second_at_250_C": 12.1, "notes_on_the_results": {"doubts": ["Its reaction energy is that of a lower form of the product, to which no way was calculated."]}}, "other_reactions": [{"equation": "SiMe₃(NMe₂) → SiMe₃* + NMe₂*", "doubts": ["Some of these results are doubtful; see the notes after them."], "notes_on_the_results": {"doubts": ["No path was found.", "On its path the molecule comes near its periodic image, so the values include that contact."]}}]}, "ZrO₂": {"cell": "1.33 nm², 126 atoms before the gas, 1×1 k-points and 540 eV", "doubts": ["Some of these results are doubtful; see the notes after them."], "whole_molecule": {"held_by": "1 bond between its N and the face's Zr", "shortest_distances_Å": {"its N to the face's Zr": 2.65}, "its_most_stretched_bond": "Si–N, by 4%", "bader_charge_of_the_bound_molecule_e": 0.03, "binding_energy_eV": {"r²SCAN+rVV10": -1.12, "rev-vdW-DF2": -0.92, "optB88-vdW": -1.16, "HSE06-D3(BJ)": -1.32, "ωB97M-V": -1.22, "spread": "0.40 eV (36%)"}, "vibrations": "calculated", "desorption": {"log10_prefactor_per_second_at_250_C": 19.0, "log10_rate_constant_per_second": {"r²SCAN+rVV10": [7.2, 9.5, 11.0], "rev-vdW-DF2": [9.6, 11.5, 12.7], "optB88-vdW": [6.7, 9.1, 10.7], "HSE06-D3(BJ)": [4.9, 7.6, 9.4], "ωB97M-V": [6.0, 8.5, 10.2], "spread": [4.7, 3.9, 3.3]}}}, "fastest_reaction_by_r²SCAN+rVV10_at_250_C": {"equation": "O–H* + SiMe₃(NMe₂) → O–SiMe₃* + HNMe₂", "sort": "exchange of its NMe₂ with the face's O–H", "lengths_at_its_top_Å": {"O–H, parting": 2.22, "H–N, forming": 1.04, "Si–O, forming": 2.39}, "reaction_energy_with_the_by_product_in_the_gas_eV": {"r²SCAN+rVV10": -1.01, "rev-vdW-DF2": -0.88, "optB88-vdW": -1.02, "HSE06-D3(BJ)": -1.19, "ωB97M-V": -1.05, "spread": "0.31 eV (31%)"}, "desorption_barrier_of_the_by_product_eV": {"r²SCAN+rVV10": 0.47, "rev-vdW-DF2": 0.39, "optB88-vdW": 0.52, "HSE06-D3(BJ)": 0.52, "ωB97M-V": 0.49, "spread": "0.13 eV (28%)"}, "vibrations": "calculated", "log10_prefactor_per_second_at_250_C": 12.2}, "other_reactions": [{"equation": "SiMe₃(NMe₂) → SiMe₃* + NMe₂*", "doubts": ["Some of these results are doubtful; see the notes after them."], "r²SCAN+rVV10": {"reaction_energy_eV": -0.87}, "notes_on_the_results": {"doubts": ["At 250 °C its product mostly falls back.", "Its saddle is very loose, or another motion's.", "Its reaction energy is that of a lower form of the product, to which no way was calculated."]}}], "notes_on_the_results": {"doubts": ["The face has rearranged under the bound molecule, in that 1 of its Zr–O bonds parted. The binding includes that, and no barrier to it was searched for."]}}}, "inhibitor_layers": {"W(110)": {"form": "a layer of SiC₅H₁₄N from SiMe₃(NMe₂), held by C–W and N–W bonds (SiMe₃(NMe₂) → SiC₅H₁₄N* + ½ H₂)", "molecules_in_the_cell": 3, "molecules_per_nm2": 2.0, "height_Å": 5.4, "bonds_to_the_face": {"Si–W": {"for_each_molecule": 0.3, "mean_Å": 3.18}, "C–W": {"for_each_molecule": 2.3, "mean_Å": 2.36}, "N–W": {"for_each_molecule": 1.0, "mean_Å": 2.4}}, "share_of_the_face_hidden_from_above": 0.84, "widest_opening_from_above_Å": 1.4, "widest_opening_with_one_missing_Å": 7.0, "energy_of_adding_the_first_eV": {"r²SCAN+rVV10": -1.63, "rev-vdW-DF2": -1.39, "optB88-vdW": -1.34, "spread": "0.29 eV (18%)"}, "loss_by_heat": {"equation": "C₅H₁₄NSi* → CH₂* + C₄H₁₂NSi*", "doubts": ["Only the scission of one of each molecule's Si–C bonds was searched. Its other bonds may part far sooner.", "Some of these results are doubtful; see the notes after them."], "vibrations": "calculated and estimated", "log10_rate_of_crossing_its_top_per_molecule_per_second": {"r²SCAN+rVV10": [10.7, 11.0, 11.3], "rev-vdW-DF2": [10.5, 10.9, 11.1], "optB88-vdW": [9.7, 10.2, 10.6], "spread": [1.0, 0.8, 0.7]}, "notes_on_the_results": {"doubts": ["By r²SCAN+rVV10 at 250 °C its product mostly falls back, so its rate of crossing is an upper limit on its decomposing by this path.", "In C₅H₁₄NSi* → CH₂* + C₄H₁₂NSi* nothing was followed to the gas. Its products lie where the path ended, which may be far above their lowest places. So the molecule may decompose nearly as fast as it crosses that top."]}}, "loss_by_H₂O": {"equation": "C₅H₁₄NSi* + H₂O → SiMe₃(NMe₂) + OH*", "doubts": ["Some of these results are doubtful; see the notes after them."], "reaction_energy_with_the_by_product_in_the_gas_eV": {"r²SCAN+rVV10": 0.43, "rev-vdW-DF2": 0.32, "optB88-vdW": 0.3, "spread": "0.13 eV (30%)"}, "the_same_with_the_product_settled_to_a_lower_form_which_the_rates_do_not_use_eV": {"r²SCAN+rVV10": 0.1, "rev-vdW-DF2": 0.02, "optB88-vdW": 0.02, "spread": "0.08 eV (80%)"}, "vibrations": "calculated", "log10_rate_per_molecule_per_second": {"r²SCAN+rVV10": [-1.4, -0.8, -0.4], "rev-vdW-DF2": [-1.6, -1.0, -0.5], "optB88-vdW": [-0.6, -0.1, 0.2], "spread": [1.0, 0.9, 0.7]}, "notes_on_the_results": {"doubts": ["The layer is crowded, in that its weakest molecule gains 0.3 eV less than a lone one in r²SCAN+rVV10. Any one molecule's loss can relieve that, so a fast loss may only thin the layer."]}}}, "ZrO₂": {"form": "a layer of SiC₃H₉ from SiMe₃(NMe₂), held by Si–O bonds, in place of some of the face's H (SiMe₃(NMe₂) + H* → SiC₃H₉* + C₂H₇N)", "molecules_in_the_cell": 4, "molecules_per_nm2": 3.0, "height_Å": 3.7, "bonds_to_the_face": {"Si–O": {"for_each_molecule": 1.0, "mean_Å": 1.64}}, "share_of_the_face_hidden_from_above": 0.92, "widest_opening_from_above_Å": 1.2, "widest_opening_with_one_missing_Å": 5.7, "face's_protons_left_in_the_cell": {"O–H": 2}, "energy_of_adding_the_first_eV": {"r²SCAN+rVV10": -1.03, "rev-vdW-DF2": -0.87, "optB88-vdW": -1.01, "HSE06-D3(BJ)": -1.18, "ωB97M-V": -1.08, "spread": "0.31 eV (30%)"}, "loss_by_heat": {"equation": "C₃H₉OSi* + H* → C₃H₁₀OSi", "note": "In r²SCAN+rVV10 its top is crossed far faster than this, and the rate is set by the escape of what leaves.", "reaction_energy_with_the_by_product_adsorbed_eV": {"r²SCAN+rVV10": 0.59, "rev-vdW-DF2": 0.46, "optB88-vdW": 0.47, "HSE06-D3(BJ)": 0.58, "ωB97M-V": 0.67, "spread": "0.21 eV (36%)"}, "reaction_energy_with_the_by_product_in_the_gas_eV": {"r²SCAN+rVV10": 2.0, "rev-vdW-DF2": 1.71, "optB88-vdW": 1.99, "HSE06-D3(BJ)": 2.18, "ωB97M-V": 2.18, "spread": "0.47 eV (24%)"}, "vibrations": "calculated", "log10_rate_per_molecule_per_second": {"r²SCAN+rVV10": [-4.1, 0.2, 3.1], "rev-vdW-DF2": [-0.7, 3.0, 5.5], "optB88-vdW": [-4.1, 0.2, 3.2], "HSE06-D3(BJ)": [-6.3, -1.6, 1.6], "ωB97M-V": [-6.3, -1.6, 1.6], "spread": [5.6, 4.6, 3.9]}, "notes_on_the_results": {"doubts": ["The step C₃H₉OSi* + H* → C₃H₁₀OSi uses up a cell's 2 remaining acidic H, so by itself it can take at most 2 of its 4 molecules, and only thins the layer."]}}, "loss_by_H₂O": {"equation": "C₃H₉OSi* + H₂O → C₃H₁₀OSi + OH*", "doubts": ["Some of these results are doubtful; see the notes after them."], "reaction_energy_with_the_by_product_in_the_gas_eV": {"r²SCAN+rVV10": 0.72, "rev-vdW-DF2": 0.62, "optB88-vdW": 0.83, "HSE06-D3(BJ)": 0.94, "ωB97M-V": 0.86, "spread": "0.32 eV (44%)"}, "vibrations": "calculated", "log10_rate_per_molecule_per_second": {"r²SCAN+rVV10": [-0.1, 1.0, 1.1], "rev-vdW-DF2": [-0.6, -0.3, -0.1], "optB88-vdW": [-1.4, -0.2, 0.1], "HSE06-D3(BJ)": [-2.7, -0.9, -0.3], "ωB97M-V": [-1.8, -0.2, 0.2], "spread": [2.6, 1.9, 1.4]}, "notes_on_the_results": {"doubts": ["A stretch of its way has no located saddle, and a higher one may lie there."]}}}}, "precursor_on_a_full_layer": {"ZrO₂": {"note": "These take the layer as given, though r²SCAN+rVV10 doesn't show it to stay at 250 or 350 °C.", "cell": "1.33 nm², with 174 atoms in the slab and its layer, 1×1 k-points and a cutoff of 540 eV", "not_searched": ["The clean face's reaction Hf(NMe₂)₄ → Hf(NMe₂)₃* + NMe₂* wasn't searched here."], "whole_molecule": {"held_by": "no bond or hydrogen bond, going by distances", "shortest_distances_Å": {"its Hf to an inhibitor's H": 3.3}, "height_of_its_Hf_above_the_undisturbed_layer's_highest_heavy_atom_Å": 3.2, "bader_charge_of_the_bound_molecule_e": 0.01, "binding_energy_eV": {"r²SCAN+rVV10": -0.7, "rev-vdW-DF2": -0.62, "optB88-vdW": -0.92, "HSE06-D3(BJ)": -0.78, "ωB97M-V": -0.78, "spread": "0.30 eV (43%)"}, "vibrations": "estimated", "desorption": {"log10_rate_constant_per_second": {"r²SCAN+rVV10": [12.1, "at once", "at once"], "rev-vdW-DF2": ["at once", "at once", "at once"], "optB88-vdW": [9.5, 11.4, 12.6], "HSE06-D3(BJ)": [11.1, 12.6, "at once"], "ωB97M-V": [11.1, 12.6, "at once"]}}}}}, "precursor_on_a_layer_with_one_molecule_missing": {"W(110)": {"note": "These take the layer as given, though r²SCAN+rVV10 doesn't show it to stay at 150 or 250 or 350 °C.", "cell": "1.48 nm², with 126 atoms in the slab and its layer, 2×2 k-points and a cutoff of 510 eV", "not_searched": ["No further reaction was searched, since in the learned potential the precursor reacts freely with the face itself."], "whole_molecule": {"held_by": "bonding of its Hf to the face's W and bonding of its N to the face's W", "shortest_distances_Å": {"its Hf to the face's W": 2.97}, "height_of_its_Hf_above_the_undisturbed_layer's_highest_heavy_atom_Å": -2.2, "bader_charge_of_the_bound_molecule_e": -0.47, "binding_energy_eV": {"r²SCAN+rVV10": -2.35, "rev-vdW-DF2": -1.78, "optB88-vdW": -1.86, "spread": "0.57 eV (24%)"}, "vibrations": "estimated", "desorption": {"log10_prefactor_per_second_at_250_C": 25.2, "log10_rate_constant_per_second": {"r²SCAN+rVV10": [-2.1, 3.1, 6.6], "rev-vdW-DF2": [4.7, 8.7, 11.3], "optB88-vdW": [3.8, 7.9, 10.7], "spread": [6.8, 5.6, 4.7]}}}, "fastest_reaction_by_r²SCAN+rVV10_at_250_C": {"equation": "Hf(NMe₂)₄ → C₈H₂₃HfN₄* + H*, by C–H scission", "doubts": ["Some of these results are doubtful; see the notes after them."], "sort": "scission of one of its C–H bonds", "lengths_at_its_top_Å": {"C–H, parting": 1.37}, "vibrations": "estimated", "log10_prefactor_per_second_at_250_C": 13.7, "notes_on_the_results": {"doubts": ["Its saddle wasn't followed down to the reactants and the products."]}}}, "ZrO₂": {"note": "These take the layer as given, though r²SCAN+rVV10 doesn't show it to stay at 250 or 350 °C.", "cell": "1.33 nm², with 162 atoms in the slab and its layer, 1×1 k-points and a cutoff of 540 eV", "doubts": ["Some of these results are doubtful; see the notes after them."], "not_searched": ["The clean face's reaction Hf(NMe₂)₄ → Hf(NMe₂)₃* + NMe₂* wasn't searched here."], "whole_molecule": {"held_by": "bonding of its Hf to the face's O", "shortest_distances_Å": {"its Hf to the face's O": 2.37}, "height_of_its_Hf_above_the_undisturbed_layer's_highest_heavy_atom_Å": -0.1, "bader_charge_of_the_bound_molecule_e": 0.02, "binding_energy_eV": {"r²SCAN+rVV10": -0.87, "rev-vdW-DF2": -0.46, "optB88-vdW": -0.95, "HSE06-D3(BJ)": -1.02, "ωB97M-V": -1.07, "spread": "0.61 eV (70%)"}, "vibrations": "estimated", "desorption": {"log10_rate_constant_per_second": {"r²SCAN+rVV10": ["at once", "at once", "at once"], "rev-vdW-DF2": ["at once", "at once", "at once"], "optB88-vdW": [12.3, "at once", "at once"], "HSE06-D3(BJ)": [11.4, "at once", "at once"], "ωB97M-V": [10.8, "at once", "at once"]}}}, "fastest_reaction_by_r²SCAN+rVV10_at_250_C": {"equation": "O–H* + Hf(NMe₂)₄ → O–Hf(NMe₂)₃* + HNMe₂", "doubts": ["Some of these results are doubtful; see the notes after them."], "sort": "exchange of its NMe₂ with the face's O–H", "lengths_at_its_top_Å": {"O–H, parting": 1.21, "H–N, forming": 1.34, "Hf–O, forming": 2.21}, "reaction_energy_with_the_by_product_in_the_gas_eV": {"r²SCAN+rVV10": -1.17, "rev-vdW-DF2": -0.95, "optB88-vdW": -1.32, "HSE06-D3(BJ)": -1.47, "ωB97M-V": -1.32, "spread": "0.52 eV (44%)"}, "vibrations": "calculated and estimated", "log10_prefactor_per_second_at_250_C": 12.8, "notes_on_the_results": {"doubts": ["Other bonds changed too, or an inhibitor was pushed up, and the energies include that."]}}, "notes_on_the_results": {"doubts": ["Other bonds changed too, or an inhibitor was pushed up, and the energies include that."]}}}, "comparison": {"about": "These are calculated steps on ideal slabs, and no forecast of whether or where a film grows, even where the methods agree. A rule that we built on such steps called 22 of 50 published cases of selective deposition rightly (44%), where always saying “no selectivity” gets 25. What follows comes from the same states as the rates above. The precursor's uptake is how often an empty site gains it for at least a second. Where the bound molecule stays that long, every collision is assumed to count, less any that a calculated saddle before that state turns back. Otherwise it's the collisions times the chance of its likeliest reaction that leaves its central atom there. It has a range where a product can fall back or carry that atom off, or where the whole molecule, if it ignored its neighbours, would fill most sites but leaves within a second, as the further step that uses that state up takes a second or no time. Where r²SCAN+rVV10 has a by-product leave within that second, its calculated exit is the further step, and gives no range. By our own criterion the inhibitor stays where a lone molecule takes the layer's form within 100 s at 100 Pa, and then can't return to the gas within a second. A form that loses an H to a metal, or an acidic one to a bare metallic nitride's N or a metal's adsorbed O (whose hop to the metal is assumed), stays instead unless it's over 0.2 eV uphill in free energy, with that H adsorbed or gone as H₂ at 0.1 Pa, and always where we lack the H's energy. The layer is then taken to be complete, unless heat removes one of its molecules, or takes one over the top of a scission on a metal (other than a β hydrogen's), within a second, which may only thin it, and the precursor then has no rate. Nor has it where a form that wouldn't last crosses such a top, or loses one of two fragments other than H, sooner than it returns to the gas. Otherwise, where no form stays the surface is taken to be clean, though a few molecules may still break there, and where only another form does, whose layer wasn't calculated, the precursor has no rate. A layer is full by our own cut-off on what a further molecule gains, and a missing molecule's site is as it was before the inhibitor came. Further bonds, cross-links and reactions of a molecule's leftover ligands are left out, and only a few sorts of loss were searched. A form that has given off a by-product is assumed not to return, though on a hydroxylated oxide it might, by taking a neighbouring OH's proton.", "the_inhibitor's_fate": {"W(110)": {"note": "These leave out a possible way of decomposing, which wasn't searched.", "r²SCAN+rVV10": ["thins or decomposes", "thins or decomposes", "thins or decomposes"], "rev-vdW-DF2": ["thins or decomposes", "thins or decomposes", "thins or decomposes"], "optB88-vdW": ["thins or decomposes", "thins or decomposes", "thins or decomposes"]}, "ZrO₂": {"r²SCAN+rVV10": ["stays", "is thinned by heat", "is thinned by heat"], "rev-vdW-DF2": ["stays", "is thinned by heat", "is thinned by heat"], "optB88-vdW": ["stays", "is thinned by heat", "is thinned by heat"], "HSE06-D3(BJ)": ["stays", "stays", "is thinned by heat"], "ωB97M-V": ["stays", "stays", "is thinned by heat"]}}, "log10_of_the_precursor's_uptake_on_W(110)_over_that_on_ZrO₂": {"without the inhibitor": {"r²SCAN+rVV10": [0.0, 0.0, 0.0], "rev-vdW-DF2": [0.0, 0.0, 0.0], "optB88-vdW": [0.0, 0.0, 0.0], "spread": [0.0, 0.0, 0.0]}}, "at_250_C": {"the inhibitor": "By r²SCAN+rVV10, on W(110) the inhibitor thins or decomposes, and on ZrO₂ it is thinned by heat. On W(110) heat breaks up a better-held molecule of the layer in very roughly 10^-11 s (C₅H₁₄NSi* → CH₂* + C₄H₁₂NSi*, -0.3 eV), though its fragments may rejoin. What that leaves can differ from the calculated gap. On W(110) H₂O removes a better-held molecule of the layer in about 10^1 s (C₅H₁₄NSi* + H₂O → SiMe₃(NMe₂) + OH*, +0.4 eV), which may only thin it, as it's crowded. What that leaves can differ from the calculated gap. On ZrO₂ heat removes a better-held molecule of the layer in about 10^0 s (C₃H₉OSi* + H* → C₃H₁₀OSi, +2.0 eV), but that uses up the acidic H, and so only thins it. What that leaves can differ from the calculated gap. On ZrO₂ H₂O removes a better-held molecule of the layer in very roughly 10^-1 s (C₃H₉OSi* + H₂O → C₃H₁₀OSi + OH*, +0.7 eV). What that leaves can differ from the calculated gap. By HSE06-D3(BJ) and ωB97M-V, on ZrO₂ it stays.", "without the inhibitor": "By r²SCAN+rVV10, on W(110) the precursor binds by 4.0 eV and stays, and is assumed to be taken up at every collision, which is an upper limit, as any barrier on its way in is left out. On ZrO₂ the precursor binds by 3.0 eV and stays, and is assumed to be taken up at every collision, which is an upper limit, as any barrier on its way in is left out. On ZrO₂ the face has to rearrange to reach its bound state. Its calculated uptake is within tenfold on the two by all 3 methods. It's over 1 s⁻¹ on both by all 3 methods."}}, "run_times": {"about": "Measured hours of all the calculations that this pair draws on, most of which other records share. A card is a GPU.", "programs": ["dft", "dft", "PET-MAD-S 1.6.0", "simple-dftd3 1.7"], "r²SCAN+rVV10": {"core_hours": 1849.28}, "rev-vdW-DF2": {"core_hours": 126.48}, "optB88-vdW": {"core_hours": 124.7}, "HSE06-D3(BJ)": {"core_hours": 7.25, "card_hours": 0.32}, "ωB97M-V": {"core_hours": 25.0, "card_hours": 0.78}, "searches, and other runs": {"core_hours": 766.25, "card_hours": 0.32}}}